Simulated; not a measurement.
{"formula": "C4H10CaN2O10", "space_group": "C2/c", "property": "Seebeck coefficient against doping and temperature", "of": {"carriers": "electrons"}, "method": {"name": "Boltzmann equation at a constant relaxation time, on HSE06's bands with spin–orbit coupling, as our own script fitted them to its levels and r²SCAN's", "program": "The DFT code and BoltzTraP2 26.3.1", "known_error": "In our only tests with gaps over 1 eV in r²SCAN, on three oxides and TiCoSb, whose gaps reach 2.2 eV, it fell short of all 14 measured coefficients, typically by a third. Our checks add no k-points between the lines that a note describes, so a value can occasionally be off by several times what they show, above all where many bands cross near an edge, as in a supercell."}, "notes": ["Each mass is that of one parabolic band with as many electrons and the same conductivity or Seebeck coefficient.", "The values without an axis are for grains of all orientations side by side. In so low a symmetry the axes are the conductivity's principal ones, which are found anew at each doping and temperature.", "While one sign of carrier conducts, the coefficient depends on how the relaxation time changes with energy, and not on its length. The second set of values has scattering in proportion to the density of states, which in doped crystals missed measurements by more, nearly always falling short, and sometimes had the wrong sign.", "The highest power factor is sought among the dopings of 10¹⁷ to 10²¹ per cm³ that give the coefficient the carriers' own sign, and leave the Fermi level within 0.5 eV of the gap.", "Doping only moves the Fermi level in the static crystal's bands, which is crude at 10²¹ per cm³. Phonon drag and polarons are left out, and whether the crystal can be so doped or so heated isn't calculated.", "The remaining notes are on the crystal's structure and ground state.", "The gap in r²SCAN+rVV10 is typically 20 to 30% too narrow, by our tests."], "caution": "Some of these results are doubtful; see the notes after them.", "values": {"net_doping_per_cm3": [1e+18, 1e+19, 1e+20, 1e+21], "seebeck_coefficient_microvolt_per_K": {"300 K": [-699, -501, -303, -111], "600 K": [-757, -558, -360, -162], "900 K": [-784, -586, -387, -187]}, "seebeck_coefficient_with_scattering_by_density_of_states_microvolt_per_K": {"300 K": [-656, -458, -262, -77], "600 K": [-726, -528, -330, -134], "900 K": [-761, -562, -364, -165]}, "seebeck_coefficient_by_axis_microvolt_per_K": {"best conducting": {"300 K": [-706, -508, -310, -120], "600 K": [-759, -560, -362, -162], "900 K": [-783, -585, -386, -185]}, "second": {"300 K": [-689, -491, -293, -97], "600 K": [-757, -558, -360, -166], "900 K": [-788, -590, -391, -193]}, "third": {"300 K": [-685, -487, -289, -93], "600 K": [-748, -550, -352, -156], "900 K": [-783, -584, -386, -188]}}, "conductivity_over_relaxation_time_1e18_per_ohm_m_s": {"300 K": [0.0044, 0.044, 0.44, 3.6], "600 K": [0.0029, 0.029, 0.28, 2.4], "900 K": [0.002, 0.02, 0.2, 1.8]}, "conductivity_over_relaxation_time_by_axis_1e18_per_ohm_m_s": {"best conducting": {"300 K": [0.0083, 0.083, 0.82, 7.1], "600 K": [0.0056, 0.056, 0.55, 4.8], "900 K": [0.0039, 0.039, 0.39, 3.4]}, "second": {"300 K": [0.0026, 0.026, 0.25, 1.9], "600 K": [0.0016, 0.016, 0.16, 1.3], "900 K": [0.0011, 0.011, 0.11, 0.99]}, "third": {"300 K": [0.0025, 0.025, 0.24, 1.8], "600 K": [0.0014, 0.014, 0.14, 1.2], "900 K": [0.00098, 0.0098, 0.097, 0.85]}}, "fermi_level_above_the_conduction_band_bottom_eV": {"300 K": [-0.15, -0.09, -0.03, 0.04], "600 K": [-0.37, -0.25, -0.12, 0.01], "900 K": [-0.59, -0.42, -0.23, -0.04]}, "conductivity_mass_in_electron_masses": {"300 K": [6.3, 6.4, 6.5, 7.7], "600 K": [9.8, 9.8, 10, 12], "900 K": [14, 14, 14, 16]}, "seebeck_mass_in_electron_masses": {"300 K": [4.9, 4.9, 4.8, 4.1], "600 K": [3.8, 3.8, 3.8, 3.4], "900 K": [3.2, 3.2, 3.1, 2.9]}, "highest_power_factor_over_relaxation_time_1e10_W_per_m_K2_s": {"300 K": 5.7, "600 K": 6.6, "900 K": 6.2}, "doping_at_that_power_factor_per_cm3": {"300 K": 4e+20, "600 K": 7e+20, "900 K": 9e+20}, "seebeck_coefficient_at_that_power_factor_microvolt_per_K": {"300 K": -180, "600 K": -195, "900 K": -197}, "gap_of_these_bands_eV": 5.33}, "structure": {"cell": {"a": 12.095, "b": 8.066, "c": 10.268, "beta": 102.83}, "sites": [["Ca", "4e", 0, 0.1872, 0.25], ["C", "8f", 0.033, 0.4206, 0.5236], ["C", "8f", 0.1501, 0.4214, 0.4933], ["O", "8f", 0.0288, 0.2833, 0.0446], ["O", "8f", 0.0785, 0.0582, 0.878], ["O", "8f", 0.1374, 0.3851, 0.3539], ["O", "8f", 0.164, -0.0032, 0.2195], ["O", "8f", 0.1882, 0.2437, 0.818], ["N", "8f", 0.1451, 0.1059, 0.8047], ["H", "8f", 0.0416, 0.4082, 0.6317], ["H", "8f", 0.0529, 0.2072, -0.0188], ["H", "8f", 0.1883, 0.4564, 0.0148], ["H", "8f", 0.2034, 0.3278, 0.5541], ["H", "8f", 0.205, 0.4246, 0.326]], "relaxed_in": "r²SCAN+rVV10", "starting_structure": "a measured one from the Crystallography Open Database"}, "ground_state": {"method": "r²SCAN+rVV10", "program": "dft", "energy_above_hull_meV_per_atom": 467, "magnetic_order": "none"}, "notes_on_the_results": {"notes": ["The electrons are so heavy that they may hop rather than move in bands, which the calculation assumes.", "The bands are r²SCAN's, corrected by a fit to HSE06's own levels at 34 k-points. Near the edges the fit misses a point that is left out of it by about 3 meV, on average.", "The bands have a gap of 5.33 eV.", "Within 0.3 eV of their bottom, the conduction bands have minima at the zone-boundary point k = (1, 0, 0) (one valley), at the zone-boundary point k = (0.5, 0.5, 0) (one valley, 0.13 eV higher), at the zone-boundary point k = (0.5, 0.5, −0.5) (one valley, 0.21 eV higher) and at the zone-boundary point k = (0, 0, 0.5) (one valley, 0.26 eV higher). Here k is in the reciprocal axes of the conventional cell. Valleys with a barrier of under 15 meV between them count as one. Where two bands cross, the interpolation can make the crossing look like a valley.", "The sums count the calculated bands' states within 1.2 eV of the band edges, with BoltzTraP2's limit on the Fermi function's argument (fd._FD_XMAX) set to 60. For the second set, our script finds the mean squared velocity at each energy in bins of 0.005 meV, on up to eight randomly shifted k-meshes.", "BoltzTraP2 interpolated the bands from 160 k-points that symmetry leaves distinct, and misses further points near the edges by about 1 meV. The crystal's lattice planes lie up to 10.0 Å apart, so each k-point near a band edge was put on a line of 12 across the zone, at right angles to those planes. As a check, the sums were repeated with lines of half as many, and with a Fourier series that is smoother from one line to the next, each time with other random shifts. That changes the given tables of Seebeck coefficients and conductivities by 5% or less, with a coefficient's size taken as at least 86 μV/K and at most 500.", "The remaining notes are on the crystal's structure and ground state.", "Its volume ends 8% smaller than in the measured structure from which it began. The calculation leaves out thermal and zero-point expansion."]}, "run_times": {"this_property": ["r²SCAN single point, 2 runs (54 atoms): 9 s (24 k-points) and 13 s (75 k-points) on 16 vCPUs (AMD EPYC).", "r²SCAN single point with band energies, 2 runs (54 atoms, 24 k-points): 11 s (bands at 35 k-points) and 27 s (bands at 53 k-points) on 16 vCPUs (AMD EPYC).", "r²SCAN+SOC single point with band energies, 4 runs (54 atoms, 24 k-points): from 27 s (bands at 4 k-points) to 96 s (bands at 50 k-points) on 16 vCPUs (Intel Xeon), summing to 3.2 min.", "Gaussian-process model of a hybrid's correction to the bands, 3 runs: 1 s each on 4 vCPUs (AMD EPYC), summing to 3 s.", "HSE06+SOC single point with band energies, 4 runs (54 atoms, 9 k-points, light settings): from 1.7 min to 2.7 min (both of those: bands at 6 k-points) on 32 vCPUs (Intel Xeon), summing to 8.1 min.", "r²SCAN+SOC single point with band energies, 2 runs (54 atoms, 24 k-points, bands at 59 k-points): 2.6 to 2.9 min each on 16 vCPUs (Intel Xeon).", "BoltzTraP2, band interpolation and Boltzmann transport, 3 runs (54 atoms, 14 bands): from 14 s (82 irreducible k-points) to 19 s (160 irreducible k-points) on 4 vCPUs (Intel Xeon), summing to 48 s.", "BoltzTraP2, band interpolation and search for valleys (54 atoms, 14 bands, 48 irreducible k-points): 3 s on 4 vCPUs (Intel Xeon).", "Together these used 7.0 vCPU-hours."]}}